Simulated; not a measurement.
{"formula": "MgHg2S3", "space_group": "Cmc2_1", "property": "phonon spectrum", "method": {"name": "harmonic phonons by finite displacements in r²SCAN+rVV10", "program": "The DFT code for the forces and phonopy 4.13 for the dynamical matrices, with our own scripts for the force constants, their interpolation and the sums", "known_error": "In our tests of r²SCAN on insulators without moments, the highest optical frequency at Γ, without any longitudinal shift, was typically 1.3% from the measured one (91 crystals) and the entropy at 298 K 1.2% (62), with nine in ten within about 6 and 4%, but one soft polar mode was 30% too low. Those tests had phonopy's usual interpolation, and not this one, which hasn't been tested against measurement. It's least sure for the softest sound waves, which it can make too stiff or too soft, and so for the displacements, above all in layers, chains or molecules."}, "notes": ["The force constants are from frozen waves at 6 distinct wavevectors, on a superlattice that is at least 13 Å across.", "The LO–TO splitting is from Born charges and ε∞ found by perturbation theory with r²SCAN.", "The optical frequencies at Γ are without the shift of the longitudinal modes.", "The sums over the modes are given whether or not the crystal survives to each temperature, and leave out anharmonicity and thermal expansion.", "An instability between the calculated wavevectors could be missed, as could a weak one to a uniform strain.", "The Debye temperature is that of a Debye spectrum with the same mean frequency, and can lie far from the usual one, which rests on the sound waves.", "Wavevectors q are in the reciprocal axes of the conventional cell.", "The values leave out spin–orbit coupling.", "The remaining notes are on the crystal's structure and ground state.", "Without spin–orbit coupling, a narrow gap in r²SCAN+rVV10 of a compound of Sb, Te, Hg or Tl can be too wide as well as too narrow."], "values": {"has_imaginary_modes": false, "highest_frequency_cm-1": 379, "optical_frequencies_at_gamma_cm-1": [24, 25, 33, 34, 46, 47, 51, 57, 63, 89, 126, 135, 156, 165, 199, 217, 229, 233, 235, 255, 256, 263, 265, 266, 268, 273, 294, 333, 341, 342, 346, 352, 357], "highest_longitudinal_frequency_at_gamma_cm-1": 379, "frequencies_at_zone_boundary_cm-1": {"q = (0, 0, 1/2)": [17, 17, 24, 24, 25, 25, 36, 36, 57, 57, 60, 60, 117, 117, 151, 151, 177, 177, 226, 226, 246, 246, 249, 249, 261, 261, 273, 273, 284, 284, 341, 341, 344, 344, 365, 365], "q = (1, 0, 0)": [23, 24, 26, 28, 30, 35, 37, 42, 47, 60, 63, 71, 98, 139, 149, 158, 186, 197, 206, 215, 242, 248, 254, 258, 258, 260, 262, 276, 280, 284, 333, 346, 347, 352, 358, 366], "q = (1/2, 1/2, 0)": [23, 25, 27, 28, 29, 30, 36, 48, 49, 55, 62, 74, 105, 131, 156, 160, 176, 190, 221, 227, 230, 238, 253, 257, 261, 262, 268, 270, 277, 290, 337, 343, 346, 355, 357, 364], "q = (1/2, 1/2, 1/2)": [24, 24, 26, 26, 28, 28, 39, 39, 55, 55, 68, 68, 124, 124, 165, 165, 187, 187, 228, 228, 238, 238, 241, 241, 261, 261, 266, 266, 288, 288, 343, 343, 352, 352, 357, 357], "q = (1, 0, 1/2)": [24, 24, 24, 24, 28, 28, 44, 44, 49, 49, 68, 68, 127, 127, 163, 163, 189, 189, 228, 228, 239, 239, 241, 241, 260, 260, 264, 264, 288, 288, 345, 345, 352, 352, 355, 355]}, "dispersion_cm-1": {"(ζ, 0, 0)": {"ζ = 0": [0, 0, 0, 24, 25, 33, 34, 46, 47, 55, 57, 63, 89, 126, 150, 156, 165, 199, 217, 229, 233, 251, 255, 256, 265, 265, 267, 273, 278, 294, 333, 341, 342, 353, 357, 372], "ζ = 1/2*": [19, 20, 27, 30, 32, 34, 38, 43, 45, 57, 59, 62, 93, 133, 150, 159, 176, 197, 212, 225, 232, 251, 253, 256, 261, 264, 266, 272, 280, 291, 333, 343, 344, 352, 357, 369], "ζ = 1": [23, 24, 26, 28, 30, 35, 37, 42, 47, 60, 63, 71, 98, 139, 149, 158, 186, 197, 206, 215, 242, 248, 254, 258, 258, 260, 262, 276, 280, 284, 333, 346, 347, 352, 358, 366]}, "(0, ζ, 0)": {"ζ = 0": [0, 0, 0, 24, 25, 33, 34, 47, 47, 51, 57, 65, 89, 135, 136, 156, 165, 206, 217, 229, 235, 255, 256, 258, 263, 265, 266, 268, 273, 295, 341, 342, 343, 346, 357, 372], "ζ = 1/2*": [21, 23, 27, 29, 30, 31, 34, 43, 48, 54, 63, 76, 105, 132, 153, 159, 176, 191, 220, 223, 237, 237, 250, 258, 260, 267, 267, 270, 275, 288, 338, 344, 344, 355, 356, 364], "ζ = 1": [23, 24, 26, 28, 30, 35, 37, 42, 47, 60, 63, 71, 98, 139, 149, 158, 186, 197, 206, 215, 242, 248, 254, 258, 258, 260, 262, 276, 280, 284, 333, 346, 347, 352, 358, 366]}, "(0, 0, ζ)": {"ζ = 0": [0, 0, 0, 24, 25, 33, 34, 46, 49, 51, 57, 63, 100, 126, 135, 156, 168, 199, 229, 233, 235, 244, 255, 263, 265, 266, 267, 268, 274, 294, 333, 342, 343, 346, 353, 379], "ζ = 1/4*": [15, 16, 23, 26, 27, 29, 38, 43, 52, 53, 58, 60, 101, 127, 141, 156, 172, 189, 228, 230, 239, 244, 249, 256, 264, 270, 270, 271, 279, 288, 337, 342, 342, 345, 356, 375], "ζ = 1/2": [17, 17, 24, 24, 25, 25, 36, 36, 57, 57, 60, 60, 117, 117, 151, 151, 177, 177, 226, 226, 246, 246, 249, 249, 261, 261, 273, 273, 284, 284, 341, 341, 344, 344, 365, 365]}}, "density_of_states": {"bin_width_cm-1": 20, "percent_of_modes": [1, 18, 9, 5, 1, 2, 3, 3, 4, 4, 1, 9, 9, 10, 4, 0, 2, 13, 2]}, "mean_frequency_cm-1": 182, "mean_frequency_by_element_cm-1": {"Mg": 259, "Hg": 56, "S": 240}, "debye_temperature_of_the_mean_frequency_K": 349, "widest_gap_cm-1": 38, "branch_groups": [{"branches": 12, "range_cm-1": [0, 78], "kinetic_energy_percent": {"Hg": 88}}, {"branches": 18, "range_cm-1": [89, 295], "kinetic_energy_percent": {"S": 79, "Mg": 13}}, {"branches": 6, "range_cm-1": [333, 379], "kinetic_energy_percent": {"Mg": 55, "S": 45}}], "zero_point_energy_meV_per_atom": 33.8, "vibrational_free_energy_meV_per_atom": {"50 K": 32, "100 K": 25, "200 K": 1, "298 K": -34, "600 K": -181, "1000 K": -436}, "vibrational_entropy_J_per_K_mol_atoms": {"50 K": 8.9, "100 K": 16.8, "200 K": 29.2, "298 K": 38.0, "600 K": 54.7, "1000 K": 67.2}, "isochoric_heat_capacity_J_per_K_mol_atoms": {"50 K": 8.8, "100 K": 14.6, "200 K": 20.8, "298 K": 22.9, "600 K": 24.4, "1000 K": 24.7}, "isochoric_specific_heat_at_298_K_J_per_g_K": 0.263, "mean_on_site_force_constant_N_per_m": {"Mg": 112, "Hg": 70, "S": 120}, "rms_displacement_along_one_axis_at_298_K_Å": {"Mg": 0.129, "Hg": 0.183, "S": 0.133}, "rms_displacement_along_one_axis_at_0_K_Å": {"Mg": 0.061, "Hg": 0.048, "S": 0.055}, "rms_displacement_by_axis_at_298_K_Å": {"Mg": {"a": 0.129, "b": 0.128, "c": 0.13}, "Hg": {"a": 0.18, "b": 0.181, "c": 0.188}, "S": {"a": 0.132, "b": 0.132, "c": 0.135}}}, "structure": {"cell": {"a": 12.297, "b": 7.113, "c": 6.719}, "sites": [["Mg", "4a", 0, 0.1656, 0], ["Hg", "8b", 0.1652, 0.3282, 0.4989], ["S", "4a", 0, 0.1514, 0.3625], ["S", "8b", 0.1608, 0.3306, 0.8799]], "relaxed_in": "r²SCAN+rVV10", "starting_structure": "a calculated one from the Alexandria database"}, "ground_state": {"method": "r²SCAN+rVV10", "program": "dft", "energy_above_hull_meV_per_atom": 53, "magnetic_order": "none"}, "notes_on_the_results": {"notes": ["For the interpolation, each force constant, apart from the dipoles' part, which is summed by Ewald's method, is shared among its pair's periodic images, with weights that fall as the seventh power of their distance, and the shares are then adjusted to meet Born and Huang's conditions of rotational invariance and zero stress. That leaves the modes at the superlattice's own wavevectors as they were calculated.", "The zone's boundary is listed only where a wave doubles the cell. The softest mode there has 93% of its kinetic energy on Hg. Hg moves furthest.", "The dispersion's lines are in the reciprocal axes of the conventional cell, and run from Γ up to the wave that doubles the primitive cell. A point with * is interpolated, which is least sure for the lowest branches, and can make a real mode imaginary, or an imaginary one real. At ζ = 0 the longitudinal modes have their shift for that direction."]}, "run_times": {"this_property": ["r²SCAN+rVV10 single point (12 atoms, 128 k-points): 32 s on 4 vCPUs (AMD EPYC).", "r²SCAN+rVV10 single point, 86 runs: from 13 s (12 atoms, 128 k-points) to 39 s (24 atoms, 64 k-points) on 16 vCPUs (AMD EPYC), summing to 38 min.", "r²SCAN DFPT permittivity and Born charges with their ground state (12 atoms, 96 k-points, 384-point k-mesh for the density and further k-points of its own for the field's response): 2.3 min on 16 vCPUs (AMD EPYC).", "phonopy, phonon spectrum and thermal properties from given force constants (12 atoms): 2 s on 4 vCPUs (AMD EPYC).", "phonopy, phonon spectrum and thermal properties from given force constants (12 atoms): 8 s on 1 vCPU (Intel Xeon).", "phonopy, phonon density of states from given force constants (12 atoms): 2 s on 1 vCPU (Intel Xeon).", "phonopy, phonon dispersion from given force constants (12 atoms): 1 s on 1 vCPU (Intel Xeon).", "Together these used 11 vCPU-hours."]}}